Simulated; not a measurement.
{"formula": "VS2I2", "space_group": "P-1", "property": "electric field gradients and quadrupole couplings", "method": {"name": "r²SCAN+rVV10", "program": "dft", "known_error": "In our tests on 74 crystals, none a known magnet or with a U, 83 quadrupole couplings lay typically 10% from the measured ones, but small ones can be far off, and in four salts with nearly degenerate d orbitals Fe's Mössbauer splittings were mostly 1.6 to 3 times too large."}, "notes": ["The gradients are for atoms at rest. Vzz is the tensor's principal value of largest size. A coupling is the size of eQVzz/h, for the isotope's tabulated quadrupole moment Q (Stone, IAEA, INDC(NDS)-0833, 2021). A site's number counts its element's sites in the structure's order.", "Spin–orbit coupling is left out, which can move the gradients at and beside I. In our tests it moved some heavy elements' by next to nothing, and Bi's in Bi₂Se₃ by over half.", "The gradients are those of the magnetic state, whose order, uneven filling of the orbitals or slight distortion can give a site a gradient or an asymmetry that the structure's symmetry forbids. Where it makes a site's atoms differ, the largest is given. An NQR line leaves out the hyperfine field of that order, which would split it.", "The remaining notes are on the crystal's structure and ground state.", "Without a U, the gap in r²SCAN+rVV10 of a compound with moments on an open d shell can be several times too narrow.", "r²SCAN+rVV10 can choose the wrong magnetic order, or give one to a crystal that really has none."], "structure": {"cell": {"a": 6.79, "b": 6.773, "c": 7.802, "alpha": 116.99, "beta": 87.25, "gamma": 117.97}, "sites": [["V", "2i", 0.1256, 0.3724, 0.4991], ["S", "2i", 0.0519, 0.6606, 0.7806], ["S", "2i", 0.2222, 0.6794, 0.3909], ["I", "2i", 0.181, 0.179, 0.7393], ["I", "2i", 0.4178, 0.2267, 0.2617]], "relaxed_in": "r²SCAN+rVV10", "starting_structure": "a calculated one, made by putting other elements into a structure from the Materials Project or the Crystallography Open Database and relaxing it with the learned potential PET-OMat"}, "values": {"sites": {"V": {"Vzz_1e21_V_per_m2": 4.87, "asymmetry": 0.07, "isotope": "51V", "quadrupole_coupling_size_MHz": 6.12, "highest_NQR_line_MHz": 1.31}, "S1": {"Vzz_1e21_V_per_m2": 15.7, "asymmetry": 0.04, "isotope": "33S", "quadrupole_coupling_size_MHz": 26.4, "highest_NQR_line_MHz": 13.2}, "S2": {"Vzz_1e21_V_per_m2": 16.6, "asymmetry": 0.01, "isotope": "33S", "quadrupole_coupling_size_MHz": 27.8, "highest_NQR_line_MHz": 13.9}, "I1": {"Vzz_1e21_V_per_m2": -41.5, "asymmetry": 0.74, "Vzz_axis": "at 90° to its shortest bond (to V)", "isotope": "127I", "quadrupole_coupling_size_MHz": 691, "highest_NQR_line_MHz": 191}, "I2": {"Vzz_1e21_V_per_m2": -41.5, "asymmetry": 0.75, "Vzz_axis": "at 89° to its shortest bond (to V)", "isotope": "127I", "quadrupole_coupling_size_MHz": 690, "highest_NQR_line_MHz": 190}}}, "ground_state": {"method": "r²SCAN+rVV10", "program": "dft", "energy_above_hull_meV_per_atom": 44, "magnetic_order": "antiferromagnetic"}, "notes_on_the_results": {"notes": ["By Löwdin's projections, I1's p orbital along the axis of Vzz holds 1.93 electrons, and the two across it 1.66 each on average; I2's p orbital along the axis of Vzz holds 1.93 electrons, and the two across it 1.66 each on average. These counts move charge from anions to cations, so they compare only between sites with like neighbours, and to about 0.03 electron. In our tests such counts followed large changes of a gradient, but not always those of about 10%."]}, "run_times": {"this_property": ["r²SCAN+rVV10 single point with electric field gradients (10 atoms, 168 k-points, spin-polarised): 2.0 min on 16 vCPUs (Intel Xeon).", "r²SCAN+rVV10 single point (10 atoms, 168 k-points, spin-polarised): 2.2 min on 16 vCPUs (Intel Xeon).", "Together these used 68 vCPU-minutes."]}}